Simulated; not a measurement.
{"formula": "Na2PdO3", "space_group": "C2/m", "property": "relaxed structure and formation energy", "method": {"name": "r²SCAN", "program": "dft", "known_error": "On oxides and halides in our tests, it missed measured formation enthalpies by 0.07 eV per atom and volumes by 1% on average. Its competing phases and elements may have used one too. Put on one zero, their energies agreed within 0.13 meV per atom in nine of ten, but about one magnetic run in fifty ended in another state."}, "notes": ["A learned potential took the relaxation's first steps, and DFT finished it. No distortion of lower symmetry was looked for, except any that an order of spins or orbitals brings, so the crystal may be unstable against one.", "The hull is built from a list of measured and predicted phases of these elements, in the same method. Most of those were relaxed by a learned potential and then loosely by DFT, which in a few left the potential's cell as it was.", "In our tests the cohesive energies of 22 transition metals missed by 0.4 eV per atom on average, and a compound carries its elements' errors in proportion.", "A label such as Na1 counts that element's sites, in the structure's order.", "The formation energy is relative to bcc Na, fcc Pd (ferromagnetic in r²SCAN, unlike the real metal; the moments lower that metal by about 10 meV per Pd atom) and O₂ molecules.", "In our tests on compounds of Rh, Ir, Pd, Pt or Au with oxygen or a halogen, the gap in r²SCAN was typically 30 to 50% narrower than HSE06's, which may itself be too wide."], "structure": {"cell": {"a": 5.374, "b": 9.307, "c": 5.589, "beta": 108.99}, "sites": [["Na", "2a", 0, 0, 0], ["Na", "2d", 0, 0.5, 0.5], ["Na", "4g", 0, 0.3411, 0], ["Pd", "4h", 0, 0.167, 0.5], ["O", "4i", 0.2089, 0, 0.7098], ["O", "8j", 0.2478, 0.1817, 0.2905]], "relaxed_in": "r²SCAN", "before_relaxation": {"source": "a calculated one from the Open Quantum Materials Database", "space_group": "C2/m", "cell": {"a": 5.398, "b": 9.35, "c": 5.581, "beta": 109}, "sites": [["Na", "2a", 0, 0, 0], ["Na", "2d", 0, 0.5, 0.5], ["Na", "4g", 0, 0.3414, 0], ["Pd", "4h", 0, 0.1669, 0.5], ["O", "4i", 0.2107, 0, 0.7127], ["O", "8j", 0.2476, 0.1812, 0.2872]]}}, "values": {"formation_energy_eV_per_atom": -1.249, "energy_above_hull_meV_per_atom": 0, "cohesive_energy_eV_per_atom": 3.71, "band_gap_eV": 1.43, "gap_is_direct": false, "least_direct_gap_eV": 1.63, "density_g_per_cm3": 5.04, "volume_Å3_per_atom": 11.01, "magnetic_order": "none", "dimensions_of_bonding": 3, "is_polar": false, "nearest_neighbours_Å": {"Pd–O": 2.04, "Na–O": 2.24}, "neighbours": {"Na1": "6 O (2 at 2.25 and 4 at 2.42 Å) [NaO₆ octahedron, angles 79 to 101°]", "Na2": "6 O at 2.24 Å [NaO₆ octahedron, angles 82 to 98°]", "Na3": "6 O (2 at 2.28, 2 at 2.37 and 2 at 2.44 Å) [NaO₆ octahedron, angles 78 to 103°]", "Pd": "6 O (4 at 2.04 and 2 at 2.05 Å) [PdO₆ octahedron, angles 81 to 93°]", "O1": "2 Pd at 2.05 Å and 4 Na (1 at 2.24, 1 at 2.25 and 2 at 2.37 Å)", "O2": "2 Pd at 2.04 Å and 4 Na at 2.24 to 2.44 Å"}, "shortest_distances_of_other_pairs_Å": {"Na–Na": 2.96, "Na–Pd": 3.1, "Pd–Pd": 3.1}, "lowest_mixture_of_other_formulas": [{"formula": "Na3PdO4", "space_group": "P2/c", "share_of_atoms": 0.444, "formation_energy_eV_per_atom": -1.165, "structure_is_from": "Alexandria"}, {"formula": "Na4Pd3O8", "space_group": "R-3m", "share_of_atoms": 0.417, "formation_energy_eV_per_atom": -1.057, "structure_is_from": "Alexandria"}, {"formula": "Na2PdO2", "space_group": "Immm", "share_of_atoms": 0.139, "formation_energy_eV_per_atom": -1.236, "structure_is_by_analogy": true}], "energy_above_that_mixture_meV_per_atom": -119}, "measured": ["Measured on Na2PdO3 (hexagonal, α-NaFeO2 type, R-3m): density 4.92 g/cm³ (X-ray density, X-ray diffraction)."], "notes_on_the_results": {"notes": ["Through their 6 O, Na1 and Na3 each share edges with 8 Na and 4 Pd, and corners with 2 Na (Na–O–Na 167°) and 4 Pd. Through its 6 O, Na2 shares edges with 6 Na and 6 Pd, and corners with 6 Na (Na–O–Na 167°). Through its 6 O, Pd shares edges with 9 Na and 3 Pd, and corners with 6 Na.", "Another structure of this formula, one built by analogy with a form of Na₂PtO₃, in space group Fddd, lies 3 meV per atom below the crystal, which counts as a tie, and has nearly the same volume.", "The relaxed crystal is itself among the listed phases, one built by analogy with a form of Li₂PdO₃.", "No moments survive from a start with parallel spins.", "The band gap is indirect, from the zone-boundary point k = (0, 1, 0) to a point near k = (0.22, 1, 0.34). The least direct gap lies at a point near k = (0.11, 0.99, 0.31). Here k is in the reciprocal axes of the conventional cell."]}, "run_times": {"relaxation_and_ground_state": ["r²SCAN single point, 2 runs (12 atoms): 14 s (80 k-points, spin-polarised) and 15 s (288 k-points) on 4 vCPUs (AMD EPYC).", "r²SCAN relaxation (12 atoms, 80 k-points, 4 steps): 13 s on 4 vCPUs (AMD EPYC).", "r²SCAN single point with band energies (12 atoms, 84 k-points, bands at 151 k-points): 11 s on 16 vCPUs (AMD EPYC).", "r²SCAN single point with band energies, 2 runs (12 atoms, 84 k-points): 9 s (bands at 17 k-points) and 10 s (bands at 41 k-points) on 4 vCPUs (AMD EPYC).", "Together these used 7.0 vCPU-minutes."]}}